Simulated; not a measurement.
{"formula": "Zr3NiIr2Zn2Ga", "space_group": "Amm2", "property": "electric field gradients and quadrupole couplings", "method": {"name": "r²SCAN", "program": "our DFT code", "known_error": "These runs use's own PAW data, which differ from the ground state's."}, "notes": ["The gradients are for atoms at rest. Vzz is the tensor's principal value of largest size. A coupling is the size of eQVzz/h, for the isotope's tabulated quadrupole moment Q (Stone, IAEA, INDC(NDS)-0833, 2021). A site's number counts its element's sites in the structure's order.", "Spin–orbit coupling is left out, which can move the gradients at and beside Ir. In our tests it moved some heavy elements' by next to nothing, and Bi's in Bi₂Se₃ by over half."], "caution": "Some of these results are doubtful; see the notes after them.", "values": {"sites": {"Zr1": {"Vzz_1e21_V_per_m2": 5.57, "asymmetry": 0.5, "isotope": "91Zr", "quadrupole_coupling_size_MHz": 23.7, "highest_NQR_line_MHz": 6.81}, "Zr2": {"Vzz_1e21_V_per_m2": 5.18, "asymmetry": 0.25, "isotope": "91Zr", "quadrupole_coupling_size_MHz": 22.0, "highest_NQR_line_MHz": 6.53}, "Ni": {"Vzz_1e21_V_per_m2": 3.24, "asymmetry": 0.51, "isotope": "61Ni", "quadrupole_coupling_size_MHz": 12.7, "highest_NQR_line_MHz": 6.6}, "Ir": {"Vzz_1e21_V_per_m2": 33.6, "asymmetry": 0.09, "Vzz_axis": "along a", "isotope": "191Ir", "quadrupole_coupling_size_MHz": 663, "highest_NQR_line_MHz": 332}, "Zn": {"Vzz_1e21_V_per_m2": 1.79, "asymmetry": 0.15, "isotope": "67Zn", "quadrupole_coupling_size_MHz": 5.27, "highest_NQR_line_MHz": 1.57}, "Ga": {"Vzz_1e21_V_per_m2": 2.0, "asymmetry": 0.48, "isotope": "69Ga", "quadrupole_coupling_size_MHz": 8.27, "highest_NQR_line_MHz": 4.29}}}, "structure": {"cell": {"a": 3.344, "b": 12.45, "c": 7.151}, "sites": [["Zr", "2a", 0, 0, 0], ["Zr", "4d", 0, 0.2006, 0.4042], ["Ni", "2a", 0, 0, 0.5987], ["Ir", "4e", 0.5, 0.1656, 0.1039], ["Zn", "4e", 0.5, 0.1272, 0.7299], ["Ga", "2b", 0.5, 0, 0.3524]], "relaxed_in": "r²SCAN", "starting_structure": "a calculated one from the Open Quantum Materials Database"}, "ground_state": {"method": "r²SCAN", "program": "our DFT code", "energy_above_hull_meV_per_atom": 51, "magnetic_order": "none"}, "notes_on_the_results": {"notes": ["By Löwdin's projections in our DFT code, Ir's d orbitals hold 8.08 electrons, and dxy + dx²−y² − (dxz + dyz)/2 − dz² is +0.05, with z along the axis of Vzz. These counts move charge from anions to cations, so they compare only between sites with like neighbours, and to about 0.03 electron. A positive imbalance makes Vzz more positive, but uneven p orbitals, which aren't counted, often outweigh it.", "The gradient at Ir is less sure than the known error says.", "The gradient at Ni is less sure than the known error says. In our repeats of gradients over 0.3 × 10²¹ V/m² that passed our other checks, our DFT code's and VASP's sizes differed by over a quarter at 17 of 48 sites of Ni, against 4% of the sites of most other elements.", "At Zr1, Zr2, Ni, Zn and Ga, a coarser mesh of k-points may change the gradient by up to a quarter, or by 0.04 × 10²¹ V/m² where it is small."]}, "run_times": {"this_property": ["Our DFT code, r²SCAN single point with electric field gradients (9 atoms, 2,688 k-points): 2.0 min on 4 vCPUs (Intel Xeon).", "Our DFT code, r²SCAN single point with electric field gradients on a coarser k-mesh as a check (9 atoms, 1,344 k-points): 2.5 min on 4 vCPUs (Intel Xeon).", "Our DFT code, r²SCAN single point (9 atoms, 600 k-points): 59 s on 4 vCPUs (AMD EPYC).", "Together these used 22 vCPU-minutes."]}}